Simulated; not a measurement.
{"formula": "Ba2CrUO6", "space_group": "Fm-3m", "property": "altermagnetism and spin splitting", "method": {"name": "r²SCAN+U (U = 1 eV on Cr and 1 eV on uranium)", "program": "dft", "known_error": "Its classing of a given order agreed with a second analysis for all 137 antiferromagnets in our tests, so it is as sure as the calculated order and structure."}, "notes": ["These values belong to the calculated collinear order, which may well not be the real one, and another order would have others.", "The values leave out spin–orbit coupling.", "The remaining notes are on the crystal's structure and ground state.", "The moments on uranium are the spins alone, without the orbital moment, which opposes the spin and is usually as large or larger. The real moments on uranium, and their order, may be quite different, or they may vanish.", "In our tests on oxides, the gap in r²SCAN with a U missed measured ones by 0.5 eV on average, and was about as often too wide as too narrow.", "With spin–orbit coupling a gap in r²SCAN+U is usually too narrow, so it needn't be nearer the real one than the gap without.", "r²SCAN+U can choose the wrong magnetic order, or give one to a crystal that really has none."], "caution": "The crystal's structure or ground state is in some doubt; see the notes after the results.", "structure": {"cell": {"a": 8.325}, "sites": [["Ba", "8c", 0.25, 0.25, 0.25], ["Cr", "4a", 0, 0, 0], ["U", "4b", 0.5, 0.5, 0.5], ["O", "24e", 0.2421, 0, 0]], "relaxed_in": "r²SCAN+U (U = 1 eV on Cr and 1 eV on uranium)", "starting_structure": "a calculated one from the Materials Project"}, "values": {"is_altermagnet": false, "largest_spin_moment_within_a_sphere_μB": 2.44}, "ground_state": {"method": "r²SCAN+U", "program": "dft", "energy_above_hull_meV_per_atom": 0, "magnetic_order": "antiferromagnetic"}, "notes_on_the_results": {"notes": ["In the calculated order, spins are opposed in 2/3 of the Cr–U pairs at 4.16 Å and in 2/3 of the Cr–Cr pairs at 5.89 Å. The real crystal's pattern can be another.", "It isn't an altermagnet, since a translation takes one spin's atoms to the other's, which makes the two spins' bands the same at every k-point. None of the orders that were searched is one.", "The remaining notes are on the crystal's structure and ground state.", "One compound that might be among its lowest competing phases, Ba₁₇U₁₁O₄₂ (from the Materials Project, space group P-1, with 70 atoms in its primitive cell), went uncalculated, so the energy above the hull may be too low.", "The lowest calculated mixture of competing phases rests on the fitted energy of Cr, with which that metal's compounds are usually off by 0.1 eV for each of its atoms, and seldom by over 0.3. Alloys and other metal-rich compounds of Cr are left out in r²SCAN+U, and one of them might lower the mixture."]}}